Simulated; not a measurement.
{"formula": "SrNi2Sn", "space_group": "R-3m", "property": "Mössbauer parameters", "of": {"nucleus": "119Sn"}, "method": {"name": "r²SCAN", "program": "dft", "known_error": "In our tests its isomer shifts missed 27 measured ones by 0.12 mm/s on average, and its splittings were typically a quarter off, and too large for tin(II)."}, "notes": ["The parameters are for atoms at rest. Velocities are for the γ ray of 23.87 keV. The splitting has the sign of eQVzz, for the excited level's tabulated quadrupole moment Q of −132 mb (Stone, IAEA, INDC(NDS)-0833, 2021).", "The isomer shift is against CaSnO₃ or SnO₂, from the density at the nucleus by a straight line that is fitted to the measured shifts of 27 sites. How well it ranks similar crystals hasn't been tested.", "Spin–orbit coupling is left out, which can move the gradients at and beside Sn. In our tests it moved some heavy elements' by next to nothing, and Bi's in Bi₂Se₃ by over half."], "values": {"sites": {"Sn": {"isomer_shift_mm_per_s": 1.54, "quadrupole_splitting_mm_per_s": -1.84, "Vzz_1e21_V_per_m2": 22.2, "asymmetry": 0, "Vzz_axis": "along c"}}}, "structure": {"cell": {"a": 4.349, "c": 15.788}, "sites": [["Sr", "3a", 0, 0, 0], ["Ni", "6c", 0, 0, 0.1867], ["Sn", "3b", 0, 0, 0.5]], "relaxed_in": "r²SCAN", "starting_structure": "a calculated one from the Alexandria database"}, "ground_state": {"method": "r²SCAN", "program": "dft", "energy_above_hull_meV_per_atom": 76, "magnetic_order": "none"}, "notes_on_the_results": {"notes": ["By Löwdin's projections, Sn's valence shell holds 1.35 s and 3.29 p electrons, of which the p orbital along the axis of Vzz holds 1.05 electrons, and the two across it 1.12 each on average. These counts move charge from anions to cations, so they compare only between sites with like neighbours, and to about 0.03 electron. In our tests an imbalance of under 0.2 electron followed the gradient poorly. In a few test crystals an s electron was worth about +3.6 mm/s of shift, and a p electron −0.4."]}, "run_times": {"this_property": ["r²SCAN single point with electric field gradients, 2 runs (4 atoms): 10 s (5,324 k-points) and 26 s (16,000 k-points) on 16 vCPUs (AMD EPYC).", "r²SCAN single point (4 atoms, 2,560 k-points): 24 s on 4 vCPUs (AMD EPYC).", "Together these used 11 vCPU-minutes."]}}